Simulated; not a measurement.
{"formula": "Ba2GeSbTe5", "space_group": "Cmc2_1", "property": "orbital make-up of the electronic states", "method": {"name": "r²SCAN+rVV10, with Löwdin's projections of the states", "program": "our DFT code", "known_error": "In our tests on 61 crystals, our DFT code and VASP agreed within 0.05 eV on a centre and 1 point on a share nine times in ten, but another choice of orbitals often changes a share by 10 to 60% of itself, and typically moves a centre by 0.1 eV, or by 0.3 for an early metal's d and 0.7 for a metal's p."}, "notes": ["Our DFT code projects the states on free atoms' orbitals, made orthogonal by Löwdin's method, and our own script averages over energy, so counts and shares are approximate.", "A shell's centre is the mean energy of the middle 80% of its filled states, over all its element's atoms, and its marks are the means around their 10% and 90% points. Its count includes its share of the bonds, so a formally empty shell has one too.", "Energies are from the Fermi level, and states are counted down to −17 eV. A shell may have gaps between its marks, so its centre is a mean and needn't be a level. Weight in a distant band can pull a mark far out, and the centre too.", "Densities of states are of both spins, and are converged to about 5%, except beside narrow peaks and in dips. Those at the Fermi level are averaged over about 0.1 eV, so beside a steep edge they take in its tail.", "The rest of the states lies in shells that aren't named, such as most elements' outer s, or in no orbital, as between the atoms. Most metals' empty p shells aren't projected on, so their neighbours' counts and shares take in part of that weight.", "The empty d shell of Ba is projected on for the shares, and not for the counts.", "The d shell of Ba is wide enough to take in part of the neighbours' states, so its weight at the Fermi level can be too high.", "These states are calculated without spin–orbit coupling, which would split Ba 5p, Sb 5p and Te 5p."], "values": {"filled_shells": {"Ba 5p": {"electrons_per_atom": 6.0, "centre_eV": -13.92, "lower_mark_eV": -14.1, "upper_mark_eV": -13.3}, "Ge 4s": {"electrons_per_atom": 1.6, "centre_eV": -8.86, "lower_mark_eV": -12.8, "upper_mark_eV": -2.8}, "Ge 4p": {"electrons_per_atom": 2.4, "centre_eV": null, "lower_mark_eV": null, "upper_mark_eV": -1.9}, "Sb 5s": {"electrons_per_atom": 1.9, "centre_eV": -9.33, "lower_mark_eV": -12.3, "upper_mark_eV": -2.5}, "Sb 5p": {"electrons_per_atom": 2.7, "centre_eV": null, "lower_mark_eV": null, "upper_mark_eV": -2.4}, "Te 5s": {"electrons_per_atom": 1.8, "centre_eV": -11.26, "lower_mark_eV": -12.8, "upper_mark_eV": -8.0}, "Te 5p": {"electrons_per_atom": 4.7, "centre_eV": -2.69, "lower_mark_eV": -5.2, "upper_mark_eV": -1.4}}, "states_at_the_fermi_level_per_eV_per_atom": 0.083, "mean_states_per_eV_per_atom_in_ranges_from_the_fermi_level": {"−1.5 to 0 eV": 0.25, "−0.3 to 0 eV": 0.074, "0 to 0.3 eV": 0.19, "0 to 1.5 eV": 0.31}, "shares_at_the_fermi_level_percent": {"Te 5p": 55, "Ge 4s": 20, "Ge 4p": 7, "Ba 5d": 6, "Sb 5p": 4, "Te 5s": 3, "Sb 5s": 1, "the rest": 4}, "states_at_the_fermi_level_per_eV_per_atom_of_its_element": {"Ba 5d": 0.023, "Ge 4s": 0.15, "Ge 4p": 0.053, "Sb 5s": 0.011, "Sb 5p": 0.03, "Te 5s": 0.004, "Te 5p": 0.081}}, "structure": {"cell": {"a": 4.809, "b": 20.027, "c": 13.29}, "sites": [["Ba", "4a", 0, 0.1144, 0], ["Ba", "4a", 0, 0.1219, 0.3749], ["Ge", "4a", 0, 0.4384, 0.2451], ["Sb", "4a", 0, 0.211, 0.6624], ["Te", "4a", 0, 0.0425, 0.6562], ["Te", "4a", 0, 0.2873, 0.017], ["Te", "4a", 0, 0.3127, 0.3191], ["Te", "4a", 0, 0.3534, 0.6859], ["Te", "4a", 0, 0.5004, 0.4191]], "relaxed_in": "r²SCAN+rVV10", "starting_structure": "a calculated one from the Alexandria database"}, "ground_state": {"method": "r²SCAN+rVV10", "program": "our DFT code", "energy_above_hull_meV_per_atom": 26, "magnetic_order": "none"}, "notes_on_the_results": {"notes": ["Part of Ge 4p lies far down, among the s bands, which pull its lower mark down to −11.6 eV, and can pull its centre too, which comes out at −4.83 eV, so neither is given as a value.", "Part of Sb 5p lies far down, among the s bands, which pull its lower mark down to −9.2 eV, and can pull its centre too, which comes out at −4.28 eV, so neither is given as a value.", "Within 1.5 eV of the Fermi level the density of states, per eV and atom and averaged over about 0.1 eV, is highest (0.87) at the lower end of that range. Within 1.5 eV of the Fermi level it is lowest (0.074) at −0.10 eV."]}, "run_times": {"this_property": ["Our DFT code, r²SCAN+rVV10 single point with density of states, 2 runs (18 atoms, 192 k-points, 980-point k-mesh for the density of states): 4.2 to 4.3 min each on 16 vCPUs (AMD EPYC).", "Of these, the runs added for the analysis of the shells (methods run: r²SCAN+rVV10) used 69 vCPU-minutes.", "Of these, the runs added for the analysis of the Fermi level (methods run: r²SCAN+rVV10) used 67 vCPU-minutes.", "A calculation may also rest on runs that weren't added for it."]}}